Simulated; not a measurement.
{"formula": "La2ScNi3Ge4", "space_group": "P-4m2", "property": "Bader charges", "method": {"name": "r²SCAN, with Bader's analysis of the density", "program": "our DFT code", "known_error": "In our tests on over 100 crystals, our DFT code's and VASP's mean charges of an element differed by 0.01 e in the median, and by about 0.3 e at most, in perchlorates, where our DFT code's match a calculation with all the electrons."}, "notes": ["Sites are numbered by element in the order of the structure's list, and are given only where an element's atoms differ by 0.05 e or more.", "A Bader charge is not an oxidation state: in a salt it's usually smaller, and in an alloy it also counts how the atoms share the space.", "Our own script averages the atoms' charges, and gives any maximum of the density on a bond between two like atoms of a non-metal or metalloid to those atoms.", "Electrons between the atoms, as in an electride, count as an atom's unless the density has a maximum there."], "values": {"mean_charges_e": {"La": 1.52, "Sc": 1.51, "Ni": -0.51, "Ge": -0.75}, "charges_of_unlike_sites_e": {"Ni1": -0.58, "Ni2": -0.48, "Ge1": -0.25, "Ge2": -0.25, "Ge3": -1.26}, "mean_basin_volumes_Å3": {"La": 21.3, "Sc": 11.6, "Ni": 16.1, "Ge": 20.9}}, "structure": {"cell": {"a": 4.194, "c": 10.58}, "sites": [["La", "2g", 0, 0.5, 0.269], ["Sc", "1a", 0, 0, 0], ["Ni", "1b", 0.5, 0.5, 0], ["Ni", "2g", 0, 0.5, 0.6119], ["Ge", "1c", 0.5, 0.5, 0.5], ["Ge", "1d", 0, 0, 0.5], ["Ge", "2g", 0, 0.5, 0.8435]], "relaxed_in": "r²SCAN", "starting_structure": "a calculated one from the Alexandria database"}, "ground_state": {"method": "r²SCAN", "program": "our DFT code", "energy_above_hull_meV_per_atom": 87, "magnetic_order": "none"}, "run_times": {"this_property": ["Our DFT code, r²SCAN single point with Bader charges (10 atoms, 486 k-points): 77 s on 4 vCPUs (Intel Xeon)."]}}